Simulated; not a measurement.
{"formula": "Mg4TeSe3", "space_group": "R3m", "property": "point defect", "of": {"defect": "F on Te's site"}, "method": {"name": "DD-RSH-CAM supercell at one k-point, with the atoms held where r²SCAN+rVV10 left them after a search in PBEsol, and corrected for its size", "program": "VASP 6.6.1, with our DFT code for the band gap and the permittivities, and pydefect 0.10.1 for the correction", "known_error": "Seventeen donors' levels were 0.19 eV from measured ones on average, but the six deeper than 0.1 eV were 0.4 off and the worst 1.7."}, "notes": ["Charges from +1 to −1 were calculated, in a supercell of 56 atoms whose images lie 11.3 Å apart. There, at one mean-value k-point, away from Γ, VASP relaxed eleven defect structures with PBEsol, and then, with r²SCAN+rVV10, the best at each charge that the defect held. A relaxation stops, often at its first step in the second functional, once it is predicted to gain under 4 meV more in the first or 8 meV in the second, and that gain is counted. One that runs out of steps may have up to 50 meV left. The size correction (after Kumagai and Oba) uses a static permittivity of 6.9.", "Only the nearest neighbours are listed, so longer bonds may be left out.", "The remaining notes are on the crystal's structure and ground state.", "The gap in r²SCAN+rVV10 is typically 20 to 30% too narrow, by our tests.", "With spin–orbit coupling a gap in r²SCAN+rVV10 is usually too narrow, so it needn't be nearer the real one than the gap without."], "caution": "Some of these results are doubtful; see the notes after them.", "structure": {"cell": {"a": 4.278, "c": 42.023}, "sites": [["Mg", "3a", 0, 0, 0], ["Mg", "3a", 0, 0, 0.2403], ["Mg", "3a", 0, 0, 0.4936], ["Mg", "3a", 0, 0, 0.7467], ["Te", "3a", 0, 0, 0.3065], ["Se", "3a", 0, 0, 0.0611], ["Se", "3a", 0, 0, 0.5547], ["Se", "3a", 0, 0, 0.8078]], "relaxed_in": "r²SCAN+rVV10", "starting_structure": "a calculated one, made by putting other elements into a structure from the Materials Project or the Crystallography Open Database and relaxing it with the learned potential PET-OMat"}, "values": {"host_band_gap_eV": 3.23, "stable_charges": null, "transition_levels": [{"charges": "+1/-1", "above_valence_band_eV": null, "below_conduction_band_eV": null}]}, "ground_state": {"method": "r²SCAN+rVV10", "program": "our DFT code", "energy_above_hull_meV_per_atom": 37, "magnetic_order": "none"}, "notes_on_the_results": {"notes": ["VASP then ran DD-RSH-CAM on two of the defect's structures and on the perfect cell, with the atoms held. Those are the states that were stable in r²SCAN or might become so, and the hybrid hasn't tested any other charge. The valence-band top is the perfect cell's highest level, moved by r²SCAN's step from its k-point to the true top, and the gap of 3.2 eV is DD-RSH-CAM's by our DFT code. These values leave out spin–orbit coupling, which narrows the ground state's gap by 0.27 eV. DD-RSH-CAM's share of exact exchange falls from 100% at short range to 22% at long range, which is the inverse of the crystal's electronic permittivity, and is half way between at 0.4 Å.", "As the Fermi level rises through the gap, the defect's charge seems to go from +1 to −1. (+1/−1) isn't settled: at a charge of 0, the search for a trapped electron found only one that has at most a quarter of its orbital on any one atom, and whose depth this method can't give. Such a carrier can still be a small polaron that one atom shares with its neighbours. By r²SCAN or r²SCAN+rVV10, with the self-interaction taken out, most that we examined had over two thirds of their orbital on seven atoms. Whatever that state's energy, the charges +1 and −1 cross 2.45 eV above the valence-band top and 0.78 eV below the conduction-band bottom, so the donor level is at least that deep. The charge of −1 may not be stable at all, since the state at a charge of 0 may lie lower.", "Counting from the valence-band top, the study from r²SCAN+rVV10's energies, in HSE06's gap of 2.5 eV, has (+1/−1) unsettled at 1.95 eV. Not all of that study's levels are settled.", "At a charge of +1, it has 3 Mg at 2.09 Å, where Te had 4 Mg at 2.72 to 2.78 Å (of which 1 Mg is now 4.40 Å away), and lies 0.9 Å off the site. At a charge of −1, it has 2 Mg at 1.86 to 1.94 Å, where Te had 4 Mg at 2.72 to 2.78 Å (of which 2 Mg are now 3.34 Å away), and lies 1.4 Å off the site, and one Mg atom has moved 1.0 Å towards the defect's site."]}, "run_times": {"this_property": ["Our DFT code, r²SCAN DFPT permittivity and Born charges with their ground state (8 atoms, 100 k-points, further k-points of its own for the field's response): 15 s on 16 vCPUs (AMD EPYC).", "Our DFT code, RPA@r²SCAN dielectric matrix at one q-point with its ground state (8 atoms, 4 k-points, 926 empty bands, 150 eV screening cutoff): 12 s on 16 vCPUs (AMD EPYC).", "Our DFT code, DD-RSH-CAM single point (8 atoms, 49 k-points): 24 s on 16 vCPUs (Intel Xeon 6975P-C).", "Our DFT code, DD-RSH-CAM's screened stand-in single point with band energies (8 atoms, 49 k-points, bands at 1 k-point): 61 s on 16 vCPUs (Intel Xeon).", "Our DFT code, r²SCAN single point, 2 runs (8 atoms): 5 s (49 k-points) and 6 s (196 k-points) on 4 vCPUs (AMD EPYC 9R45).", "Our DFT code, r²SCAN single point with band energies, 3 runs (8 atoms): from 6 s (49 k-points, bands at 8 k-points) to 15 s (49 k-points, bands at 41 k-points) on 4 vCPUs, summing to 30 s.", "Our DFT code, HSE06 single point with band energies (8 atoms, 49 k-points, bands at 1 k-point): 48 s on 16 vCPUs (Intel Xeon).", "Our DFT code, r²SCAN DFPT Γ-point phonons, permittivity and Born charges with their ground state (8 atoms, 100 k-points, further k-points of its own for the field's response): 5 s on one H100 GPU.", "pydefect, finite-size charge corrections, 15 runs: 2 to 3 s each on 4 vCPUs, summing to 34 s.", "Its runs, timed or not, include those on the perfect crystal, and the semilocal search for the defect's structures."]}}